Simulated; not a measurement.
{"material": "amorphous Hf₀.₆Si₀.₄O₁.₂₂N₀.₅₂ on 4H-SiC", "family": "amorphous insulators on GaN and silicon carbide", "design": {"channel": "4H-SiC", "host": "Hf", "guest": "Si", "share": 0.4, "nitrogen": 0.3}, "what": "one periodic stack of amorphous Hf₀.₆Si₀.₄O₁.₂₂N₀.₅₂ and 4H-SiC(0001), with two interfaces", "formula": "Hf24C120H24N24O56Si136", "method": "Quenched from the melt with the learned potential PET-MAD, and partly relaxed in r²SCAN with the channel's inner planes held. The barriers use this stack's line-up, HSE06 edges for the channel, and dielectric-dependent PBE0 edges for the vibrating glass. The channel is two mirrored halves, whose backs are capped with hydrogen and face each other across a gap.", "check_against_measurements": {"summary": "Barriers for holes were compared with 18 photoemission values from three groups, mostly of simple oxides on GaN. A change of insulator within one group's values was 0.63 eV off, against 1.03 eV for predicting no change, but among the metal oxides alone it was hardly better than predicting no change. Barriers for electrons failed the same check (1.6 eV off, no better than no change), and oxynitrides, the interface's own dipole and the other properties are unchecked.", "properties": {"barrier for holes": {"bar": "missed, with an error in a change of 0.63 eV, where 0.5 was allowed and predicting no change gives 1.03", "least_change_taken_as_resolved": "0.65 eV"}}, "failed": {"barrier for electrons": "an error in a change of 1.63 eV, against a bar of 0.50 and 1.60 for predicting no change"}}, "known_limit": "Against 12 measured cases on GaN and SiC, ten of this method's conduction edges were within about 0.8 eV, as often high as low. MgO's was about 3 eV too low, and that of an oxide of Al and Ti 1.5 eV too high. So a change in the barrier for electrons between insulators was no better than predicting none.", "caveats": ["By our own rule, a cell is partly crystallised if its cations' strongest Bragg peak is over half a perfect crystal's. Glassy ones have 0.15 to 0.4 of it, and some lie between.", "The hybrid's gaps of these glasses can miss those of real films by about 2 eV either way. Silica's is 9.9 eV against a measured 8.9 (Afanas'ev and Stesmans, 2000), and MgO's barriers on GaN are 2.3 eV for holes and 0.1 for electrons, against a measured 1.2 and 2.8 (Supardan and colleagues, 2019)."], "against_photoemission": "This very pair wasn't compared. In the check's HfO₂ on 4H-SiC, the insulator's conduction edge over the channel's valence edge is 0.23 eV above one group's measured value, and the barrier for holes is 0.57 eV above one group's measured value. Nitrogen moves the valence edge, and this design may miss by another amount.", "quench_ps": 13.8, "partly_crystallised": false, "strongest_bragg_peak_of_the_cations": 0.181, "barriers_ev": {"electrons": 0.905, "holes": 1.128}, "r2scan_gap_at_one_k_point_ev": 2.901, "largest_force_left_ev_angstrom": 0.055, "structure_from_learned_potential": {"lattice_angstrom": [[9.228, 5.328, 0.0], [-9.228, 5.328, 0.0], [0.0, 0.0, 46.145]], "sites_fractional": [["Si", 0.0035, 0.4931, 0.5928], ["Si", 0.1657, 0.8273, 0.5938], ["Si", 0.0016, 0.9953, 0.5943], ["Si", 0.1672, 0.3305, 0.5929], ["Si", 0.3346, 0.6634, 0.5943], ["Si", 0.3354, 0.1656, 0.5933], ["Si", 0.5023, 0.5021, 0.5945], ["Si", 0.665, 0.8316, 0.5938], ["Si", 0.4988, 0.9998, 0.5924], ["Si", 0.6694, 0.3327, 0.5926], ["Si", 0.8382, 0.667, 0.5959], ["Si", 0.8285, 0.1565, 0.595], ["C", 0.1688, 0.6629, 0.5798], ["C", 0.3305, 0.9963, 0.58], ["C", 0.1676, 0.1641, 0.581], ["C", 0.3347, 0.4979, 0.5797], ["C", 0.4984, 0.8318, 0.5803], ["C", 0.5018, 0.3348, 0.5803], ["C", 0.6703, 0.6666, 0.5812], ["C", 0.834, 0.9959, 0.5806], ["C", 0.6682, 0.1648, 0.5796], ["C", 0.8369, 0.4994, 0.5811], ["C", 0.0015, 0.8308, 0.5801], ["C", 0.9964, 0.3243, 0.5804], ["Si", 0.1674, 0.6663, 0.5392], ["Si", 0.3322, 0.999, 0.5391], ["Si", 0.1669, 0.1662, 0.5395], ["Si", 0.3337, 0.4998, 0.5392], ["Si", 0.4992, 0.8327, 0.5393], ["Si", 0.5001, 0.3341, 0.5393], ["Si", 0.6678, 0.6668, 0.5398], ["Si", 0.8333, 0.9992, 0.5395], ["Si", 0.6675, 0.1664, 0.539], ["Si", 0.8341, 0.5004, 0.5396], ["Si", 0.9999, 0.8327, 0.5394], ["Si", 0.9987, 0.3314, 0.5393], ["C", 0.1667, 0.5, 0.5258], ["C", 0.3333, 0.8333, 0.5258], ["C", 0.1667, 1.0, 0.5258], ["C", 0.3333, 0.3333, 0.5258], ["C", 0.5, 0.6667, 0.5258], ["C", 0.5, 0.1667, 0.5258], ["C", 0.6667, 0.5, 0.5258], ["C", 0.8333, 0.8333, 0.5258], ["C", 0.6667, 1.0, 0.5258], ["C", 0.8333, 0.3333, 0.5258], ["C", 0.0, 0.6667, 0.5258], ["C", 0.0, 0.1667, 0.5258], ["Si", 0.1667, 0.5, 0.4847], ["Si", 0.3333, 0.8333, 0.4847], ["Si", 0.1667, 1.0, 0.4847], ["Si", 0.3333, 0.3333, 0.4847], ["Si", 0.5, 0.6667, 0.4847], ["Si", 0.5, 0.1667, 0.4847], ["Si", 0.6667, 0.5, 0.4847], ["Si", 0.8333, 0.8333, 0.4847], ["Si", 0.6667, 1.0, 0.4847], ["Si", 0.8333, 0.3333, 0.4847], ["Si", 0.0, 0.6667, 0.4847], ["Si", 0.0, 0.1667, 0.4847], ["C", 0.1667, 0.6667, 0.4711], ["C", 0.3333, 0.0, 0.4711], ["C", 0.1667, 0.1667, 0.4711], ["C", 0.3333, 0.5, 0.4711], ["C", 0.5, 0.8333, 0.4711], ["C", 0.5, 0.3333, 0.4711], ["C", 0.6667, 0.6667, 0.4711], ["C", 0.8333, 0.0, 0.4711], ["C", 0.6667, 0.1667, 0.4711], ["C", 0.8333, 0.5, 0.4711], ["C", 0.0, 0.8333, 0.4711], ["C", 0.0, 0.3333, 0.4711], ["Si", 0.1667, 0.6667, 0.4302], ["Si", 0.3333, 0.0, 0.4302], ["Si", 0.1667, 0.1667, 0.4302], ["Si", 0.3333, 0.5, 0.4302], ["Si", 0.5, 0.8333, 0.4302], ["Si", 0.5, 0.3333, 0.4302], ["Si", 0.6667, 0.6667, 0.4302], ["Si", 0.8333, 0.0, 0.4302], ["Si", 0.6667, 0.1667, 0.4302], ["Si", 0.8333, 0.5, 0.4302], ["Si", 0.0, 0.8333, 0.4302], ["Si", 0.0, 0.3333, 0.4302], ["C", 1.0, 0.5, 0.4167], ["C", 0.1667, 0.8333, 0.4167], ["C", 0.0, 0.0, 0.4167], ["C", 0.1667, 0.3333, 0.4167], ["C", 0.3333, 0.6667, 0.4167], ["C", 0.3333, 0.1667, 0.4167], ["C", 0.5, 0.5, 0.4167], ["C", 0.6667, 0.8333, 0.4167], ["C", 0.5, 1.0, 0.4167], ["C", 0.6667, 0.3333, 0.4167], ["C", 0.8333, 0.6667, 0.4167], ["C", 0.8333, 0.1667, 0.4167], ["Si", 1.0, 0.5, 0.3756], ["Si", 0.1667, 0.8333, 0.3756], ["Si", 0.0, 0.0, 0.3756], ["Si", 0.1667, 0.3333, 0.3756], ["Si", 0.3333, 0.6667, 0.3756], ["Si", 0.3333, 0.1667, 0.3756], ["Si", 0.5, 0.5, 0.3756], ["Si", 0.6667, 0.8333, 0.3756], ["Si", 0.5, 1.0, 0.3756], ["Si", 0.6667, 0.3333, 0.3756], ["Si", 0.8333, 0.6667, 0.3756], ["Si", 0.8333, 0.1667, 0.3756], ["C", 0.1667, 0.6667, 0.3619], ["C", 0.3333, 0.0, 0.3619], ["C", 0.1667, 0.1667, 0.3619], ["C", 0.3333, 0.5, 0.3619], ["C", 0.5, 0.8333, 0.3619], ["C", 0.5, 0.3333, 0.3619], ["C", 0.6667, 0.6667, 0.3619], ["C", 0.8333, 0.0, 0.3619], ["C", 0.6667, 0.1667, 0.3619], ["C", 0.8333, 0.5, 0.3619], ["C", 0.0, 0.8333, 0.3619], ["C", 0.0, 0.3333, 0.3619], ["H", 0.1667, 0.6667, 0.3388], ["H", 0.3333, 0.0, 0.3388], ["H", 0.1667, 0.1667, 0.3388], ["H", 0.3333, 0.5, 0.3388], ["H", 0.5, 0.8333, 0.3388], ["H", 0.5, 0.3333, 0.3388], ["H", 0.6667, 0.6667, 0.3388], ["H", 0.8333, 0.0, 0.3388], ["H", 0.6667, 0.1667, 0.3388], ["H", 0.8333, 0.5, 0.3388], ["H", 0.0, 0.8333, 0.3388], ["H", 0.0, 0.3333, 0.3388], ["Si", 0.9963, 0.5043, 0.0023], ["Si", 0.1663, 0.8372, 0.0016], ["Si", 0.0008, 0.0052, 0.9992], ["Si", 0.1652, 0.3397, 0.9992], ["Si", 0.33, 0.6712, 0.9999], ["Si", 0.3273, 0.1662, 0.0007], ["Si", 0.4953, 0.5067, 0.001], ["Si", 0.6685, 0.8442, 0.9968], ["Si", 0.5001, 0.0054, 0.0009], ["Si", 0.6611, 0.3434, 0.9994], ["Si", 0.8378, 0.679, 0.0024], ["Si", 0.8346, 0.1752, 0.9995], ["C", 0.1644, 0.6702, 0.0144], ["C", 0.3333, 0.0036, 0.0144], ["C", 0.165, 0.1724, 0.013], ["C", 0.3303, 0.5051, 0.0139], ["C", 0.4998, 0.8374, 0.0124], ["C", 0.4945, 0.3366, 0.0133], ["C", 0.6658, 0.6745, 0.0125], ["C", 0.8341, 0.0063, 0.0124], ["C", 0.6667, 0.1758, 0.0127], ["C", 0.8291, 0.5046, 0.0139], ["C", 0.0033, 0.8425, 0.0151], ["C", 0.9995, 0.3384, 0.0139], ["Si", 0.1665, 0.6672, 0.0551], ["Si", 0.3333, 0.0005, 0.0551], ["Si", 0.1661, 0.1676, 0.0544], ["Si", 0.3325, 0.5007, 0.0547], ["Si", 0.5004, 0.8338, 0.054], ["Si", 0.4991, 0.3335, 0.0547], ["Si", 0.6663, 0.6688, 0.0542], ["Si", 0.8333, 0.0008, 0.0539], ["Si", 0.667, 0.1687, 0.0543], ["Si", 0.8321, 0.5001, 0.055], ["Si", 0.0008, 0.8353, 0.0553], ["Si", 0.0001, 0.3337, 0.0547], ["C", 0.1667, 0.5, 0.0681], ["C", 0.3333, 0.8333, 0.0681], ["C", 0.1667, 1.0, 0.0681], ["C", 0.3333, 0.3333, 0.0681], ["C", 0.5, 0.6667, 0.0681], ["C", 0.5, 0.1667, 0.0681], ["C", 0.6667, 0.5, 0.0681], ["C", 0.8333, 0.8333, 0.0681], ["C", 0.6667, 1.0, 0.0681], ["C", 0.8333, 0.3333, 0.0681], ["C", 0.0, 0.6667, 0.0681], ["C", 0.0, 0.1667, 0.0681], ["Si", 0.1667, 0.5, 0.1091], ["Si", 0.3333, 0.8333, 0.1091], ["Si", 0.1667, 1.0, 0.1091], ["Si", 0.3333, 0.3333, 0.1091], ["Si", 0.5, 0.6667, 0.1091], ["Si", 0.5, 0.1667, 0.1091], ["Si", 0.6667, 0.5, 0.1091], ["Si", 0.8333, 0.8333, 0.1091], ["Si", 0.6667, 1.0, 0.1091], ["Si", 0.8333, 0.3333, 0.1091], ["Si", 0.0, 0.6667, 0.1091], ["Si", 0.0, 0.1667, 0.1091], ["C", 0.1667, 0.6667, 0.1228], ["C", 0.3333, 0.0, 0.1228], ["C", 0.1667, 0.1667, 0.1228], ["C", 0.3333, 0.5, 0.1228], ["C", 0.5, 0.8333, 0.1228], ["C", 0.5, 0.3333, 0.1228], ["C", 0.6667, 0.6667, 0.1228], ["C", 0.8333, 0.0, 0.1228], ["C", 0.6667, 0.1667, 0.1228], ["C", 0.8333, 0.5, 0.1228], ["C", 0.0, 0.8333, 0.1228], ["C", 0.0, 0.3333, 0.1228], ["Si", 0.1667, 0.6667, 0.1637], ["Si", 0.3333, 0.0, 0.1637], ["Si", 0.1667, 0.1667, 0.1637], ["Si", 0.3333, 0.5, 0.1637], ["Si", 0.5, 0.8333, 0.1637], ["Si", 0.5, 0.3333, 0.1637], ["Si", 0.6667, 0.6667, 0.1637], ["Si", 0.8333, 0.0, 0.1637], ["Si", 0.6667, 0.1667, 0.1637], ["Si", 0.8333, 0.5, 0.1637], ["Si", 0.0, 0.8333, 0.1637], ["Si", 0.0, 0.3333, 0.1637], ["C", 1.0, 0.5, 0.1772], ["C", 0.1667, 0.8333, 0.1772], ["C", 0.0, 0.0, 0.1772], ["C", 0.1667, 0.3333, 0.1772], ["C", 0.3333, 0.6667, 0.1772], ["C", 0.3333, 0.1667, 0.1772], ["C", 0.5, 0.5, 0.1772], ["C", 0.6667, 0.8333, 0.1772], ["C", 0.5, 1.0, 0.1772], ["C", 0.6667, 0.3333, 0.1772], ["C", 0.8333, 0.6667, 0.1772], ["C", 0.8333, 0.1667, 0.1772], ["Si", 1.0, 0.5, 0.2183], ["Si", 0.1667, 0.8333, 0.2183], ["Si", 0.0, 0.0, 0.2183], ["Si", 0.1667, 0.3333, 0.2183], ["Si", 0.3333, 0.6667, 0.2183], ["Si", 0.3333, 0.1667, 0.2183], ["Si", 0.5, 0.5, 0.2183], ["Si", 0.6667, 0.8333, 0.2183], ["Si", 0.5, 1.0, 0.2183], ["Si", 0.6667, 0.3333, 0.2183], ["Si", 0.8333, 0.6667, 0.2183], ["Si", 0.8333, 0.1667, 0.2183], ["C", 0.1667, 0.6667, 0.2319], ["C", 0.3333, 0.0, 0.2319], ["C", 0.1667, 0.1667, 0.2319], ["C", 0.3333, 0.5, 0.2319], ["C", 0.5, 0.8333, 0.2319], ["C", 0.5, 0.3333, 0.2319], ["C", 0.6667, 0.6667, 0.2319], ["C", 0.8333, 0.0, 0.2319], ["C", 0.6667, 0.1667, 0.2319], ["C", 0.8333, 0.5, 0.2319], ["C", 0.0, 0.8333, 0.2319], ["C", 0.0, 0.3333, 0.2319], ["H", 0.1667, 0.6667, 0.2551], ["H", 0.3333, 0.0, 0.2551], ["H", 0.1667, 0.1667, 0.2551], ["H", 0.3333, 0.5, 0.2551], ["H", 0.5, 0.8333, 0.2551], ["H", 0.5, 0.3333, 0.2551], ["H", 0.6667, 0.6667, 0.2551], ["H", 0.8333, 0.0, 0.2551], ["H", 0.6667, 0.1667, 0.2551], ["H", 0.8333, 0.5, 0.2551], ["H", 0.0, 0.8333, 0.2551], ["H", 0.0, 0.3333, 0.2551], ["O", 0.336, 0.2466, 0.7081], ["Hf", 0.3374, 0.0716, 0.6997], ["N", 0.7224, 0.9812, 0.7296], ["Hf", 0.4428, 0.4253, 0.8726], ["N", 0.4483, 0.3032, 0.7702], ["O", 0.6143, 0.9954, 0.6763], ["O", 0.6429, 0.3429, 0.8047], ["N", 0.4457, 0.0161, 0.7914], ["O", 0.8198, 0.9473, 0.6744], ["O", 0.2314, 0.5517, 0.9033], ["N", 0.0274, 0.502, 0.6304], ["N", 0.8259, 0.6132, 0.8709], ["O", 0.4197, 0.3774, 0.826], ["O", 0.3192, 0.1448, 0.9647], ["Hf", 0.0082, 0.8822, 0.7402], ["O", 0.619, 0.1272, 0.9132], ["O", 0.8119, 0.2719, 0.8449], ["Si", 0.5022, 0.6664, 0.6456], ["N", 0.6409, 0.8276, 0.631], ["Hf", 0.3607, 0.9211, 0.7521], ["O", 0.6914, 0.5907, 0.8245], ["O", 0.9741, 0.8128, 0.8331], ["O", 0.6862, 0.5725, 0.923], ["O", 0.5974, 0.9629, 0.8667], ["O", 0.9653, 0.5314, 0.9105], ["Si", 0.0558, 0.7063, 0.8311], ["Hf", 0.2608, 0.589, 0.8611], ["O", 0.0685, 0.7136, 0.7328], ["N", 0.2361, 0.0114, 0.744], ["Si", 0.1308, 0.7747, 0.6978], ["O", 0.8066, 0.1242, 0.6308], ["O", 0.0753, 0.2312, 0.7146], ["Hf", 0.9106, 0.1772, 0.7451], ["O", 0.4814, 0.5053, 0.9654], ["O", 0.0143, 0.5373, 0.7771], ["N", 0.7954, 0.2327, 0.7721], ["Si", 0.7986, 0.7224, 0.8467], ["O", 0.1859, 0.7893, 0.8077], ["N", 0.7462, 0.8519, 0.8455], ["Hf", 0.935, 0.8559, 0.6628], ["O", 0.5067, 0.0198, 0.9653], ["O", 0.0176, 0.0651, 0.7595], ["O", 0.7998, 0.2305, 0.7044], ["O", 0.3678, 0.5169, 0.79], ["O", 0.3605, 0.1688, 0.6286], ["O", 0.3532, 0.9933, 0.8425], ["Si", 0.5508, 0.454, 0.9408], ["Hf", 0.9449, 0.3641, 0.8025], ["Hf", 0.425, 0.1829, 0.8148], ["O", 0.1855, 0.4656, 0.6775], ["N", 0.8658, 0.6706, 0.6332], ["Hf", 0.6585, 0.7779, 0.7152], ["O", 0.3092, 0.6614, 0.9646], ["O", 0.8381, 0.1856, 0.964], ["O", 0.9278, 0.5431, 0.8229], ["O", 0.8358, 0.7689, 0.7116], ["O", 0.3029, 0.8462, 0.7024], ["O", 0.6784, 0.8699, 0.9617], ["Hf", 0.5472, 0.4988, 0.7905], ["O", 0.2428, 0.3627, 0.864], ["Si", 0.0086, 0.6451, 0.6421], ["N", 0.0469, 0.458, 0.7257], ["Si", 0.9906, 0.6637, 0.8878], ["Hf", 0.739, 0.4151, 0.845], ["N", 0.1245, 0.6969, 0.8639], ["Si", 0.36, 0.8815, 0.8174], ["O", 0.9882, 0.5062, 0.9662], ["N", 0.2987, 0.6959, 0.7557], ["N", 0.5297, 0.2665, 0.8613], ["O", 0.5085, 0.5289, 0.6301], ["O", 0.0843, 0.3109, 0.7796], ["N", 0.3358, 0.6427, 0.6325], ["Hf", 0.8294, 0.0848, 0.8599], ["Hf", 0.49, 0.1606, 0.9409], ["N", 0.6443, 0.3658, 0.9599], ["Si", 0.3748, 0.5881, 0.7572], ["Hf", 0.7405, 0.0408, 0.9334], ["Hf", 0.6289, 0.26, 0.7595], ["O", 0.0046, 0.9885, 0.6294], ["N", 0.5252, 0.0859, 0.728], ["Hf", 0.8728, 0.4434, 0.705], ["O", 0.7384, 0.4334, 0.7342], ["N", 0.0064, 0.6314, 0.6787], ["Hf", 0.1556, 0.5089, 0.9415], ["O", 0.865, 0.6972, 0.9678], ["O", 0.0188, 0.7916, 0.9117], ["Si", 0.1637, 0.4076, 0.7107], ["N", 0.4121, 0.7697, 0.8321], ["O", 0.1638, 0.3443, 0.6282], ["N", 0.3037, 0.4547, 0.7329], ["N", 0.9842, 0.1425, 0.8273], ["Si", 0.5085, 0.173, 0.6405], ["O", 0.2098, 0.1207, 0.8069], ["O", 0.1507, 0.7999, 0.6294], ["Si", 0.5616, 0.797, 0.8521], ["Hf", 0.1947, 0.3174, 0.8187], ["Si", 0.1768, 0.489, 0.6434], ["Hf", 0.1363, 0.955, 0.9382], ["Si", 0.7206, 0.982, 0.6522], ["O", 0.5567, 0.662, 0.7533], ["Hf", 0.2556, 0.2366, 0.7456], ["O", 0.6539, 0.315, 0.6281], ["O", 0.9125, 0.8081, 0.777], ["O", 0.1339, 0.4646, 0.8285], ["Si", 0.1152, 0.5985, 0.75], ["O", 0.4432, 0.3418, 0.9166], ["O", 0.0165, 0.0025, 0.9636], ["Hf", 0.48, 0.0713, 0.8778], ["O", 0.1705, 0.8411, 0.9659], ["O", 0.5332, 0.6802, 0.6802], ["N", 0.8724, 0.0799, 0.9011], ["O", 0.5115, 0.1803, 0.6744], ["Hf", 0.8406, 0.5465, 0.9415], ["N", 0.1106, 0.9213, 0.69], ["O", 0.5007, 0.025, 0.6276], ["N", 0.4848, 0.6317, 0.8691], ["Hf", 0.9961, 0.9842, 0.8046], ["O", 0.1617, 0.3527, 0.9637], ["O", 0.331, 0.0379, 0.9107], ["Si", 0.6541, 0.0671, 0.7088]]}, "structure_after_r2scan": {"lattice_angstrom": [[9.228, 5.328, 0.0], [-9.228, 5.328, 0.0], [0.0, 0.0, 46.145]], "sites_fractional": [["Si", 0.0037, 0.4905, 0.593], ["Si", 0.1654, 0.8248, 0.594], ["Si", 0.0025, 0.9937, 0.5943], ["Si", 0.1673, 0.3283, 0.5928], ["Si", 0.3342, 0.6608, 0.5945], ["Si", 0.3357, 0.1638, 0.5935], ["Si", 0.5021, 0.4996, 0.5943], ["Si", 0.6648, 0.829, 0.5937], ["Si", 0.4988, 0.998, 0.5926], ["Si", 0.6688, 0.3301, 0.5928], ["Si", 0.8382, 0.6643, 0.5961], ["Si", 0.8285, 0.1539, 0.5951], ["C", 0.1687, 0.6611, 0.5799], ["C", 0.3302, 0.9942, 0.5801], ["C", 0.1682, 0.1625, 0.581], ["C", 0.3345, 0.496, 0.5796], ["C", 0.4983, 0.8301, 0.5805], ["C", 0.5018, 0.3328, 0.5803], ["C", 0.6703, 0.6644, 0.5811], ["C", 0.8343, 0.9937, 0.5807], ["C", 0.6684, 0.1629, 0.5797], ["C", 0.8367, 0.4969, 0.5812], ["C", 0.0015, 0.8289, 0.5802], ["C", 0.9963, 0.3221, 0.5804], ["Si", 0.1676, 0.6661, 0.5393], ["Si", 0.3319, 0.9984, 0.5393], ["Si", 0.1671, 0.1659, 0.5395], ["Si", 0.3337, 0.4995, 0.5392], ["Si", 0.4989, 0.8324, 0.5394], ["Si", 0.5001, 0.3338, 0.5394], ["Si", 0.6681, 0.6665, 0.5398], ["Si", 0.8334, 0.9988, 0.5396], ["Si", 0.6676, 0.1661, 0.5392], ["Si", 0.834, 0.4999, 0.5397], ["Si", 0.9999, 0.8324, 0.5396], ["Si", 0.9984, 0.3309, 0.5394], ["C", 0.1667, 0.5, 0.5258], ["C", 0.3333, 0.8333, 0.5258], ["C", 0.1667, 1.0, 0.5258], ["C", 0.3333, 0.3333, 0.5258], ["C", 0.5, 0.6667, 0.5258], ["C", 0.5, 0.1667, 0.5258], ["C", 0.6667, 0.5, 0.5258], ["C", 0.8333, 0.8333, 0.5258], ["C", 0.6667, 1.0, 0.5258], ["C", 0.8333, 0.3333, 0.5258], ["C", 0.0, 0.6667, 0.5258], ["C", 0.0, 0.1667, 0.5258], ["Si", 0.1667, 0.5, 0.4847], ["Si", 0.3333, 0.8333, 0.4847], ["Si", 0.1667, 1.0, 0.4847], ["Si", 0.3333, 0.3333, 0.4847], ["Si", 0.5, 0.6667, 0.4847], ["Si", 0.5, 0.1667, 0.4847], ["Si", 0.6667, 0.5, 0.4847], ["Si", 0.8333, 0.8333, 0.4847], ["Si", 0.6667, 1.0, 0.4847], ["Si", 0.8333, 0.3333, 0.4847], ["Si", 0.0, 0.6667, 0.4847], ["Si", 0.0, 0.1667, 0.4847], ["C", 0.1667, 0.6667, 0.4711], ["C", 0.3333, 0.0, 0.4711], ["C", 0.1667, 0.1667, 0.4711], ["C", 0.3333, 0.5, 0.4711], ["C", 0.5, 0.8333, 0.4711], ["C", 0.5, 0.3333, 0.4711], ["C", 0.6667, 0.6667, 0.4711], ["C", 0.8333, 0.0, 0.4711], ["C", 0.6667, 0.1667, 0.4711], ["C", 0.8333, 0.5, 0.4711], ["C", 0.0, 0.8333, 0.4711], ["C", 0.0, 0.3333, 0.4711], ["Si", 0.1667, 0.6667, 0.4302], ["Si", 0.3333, 0.0, 0.4302], ["Si", 0.1667, 0.1667, 0.4302], ["Si", 0.3333, 0.5, 0.4302], ["Si", 0.5, 0.8333, 0.4302], ["Si", 0.5, 0.3333, 0.4302], ["Si", 0.6667, 0.6667, 0.4302], ["Si", 0.8333, 0.0, 0.4302], ["Si", 0.6667, 0.1667, 0.4302], ["Si", 0.8333, 0.5, 0.4302], ["Si", 0.0, 0.8333, 0.4302], ["Si", 0.0, 0.3333, 0.4302], ["C", 1.0, 0.5, 0.4167], ["C", 0.1667, 0.8333, 0.4167], ["C", 0.0, 0.0, 0.4167], ["C", 0.1667, 0.3333, 0.4167], ["C", 0.3333, 0.6667, 0.4167], ["C", 0.3333, 0.1667, 0.4167], ["C", 0.5, 0.5, 0.4167], ["C", 0.6667, 0.8333, 0.4167], ["C", 0.5, 1.0, 0.4167], ["C", 0.6667, 0.3333, 0.4167], ["C", 0.8333, 0.6667, 0.4167], ["C", 0.8333, 0.1667, 0.4167], ["Si", 1.0, 0.5, 0.3756], ["Si", 0.1667, 0.8333, 0.3756], ["Si", 0.0, 0.0, 0.3756], ["Si", 0.1667, 0.3333, 0.3756], ["Si", 0.3333, 0.6667, 0.3756], ["Si", 0.3333, 0.1667, 0.3756], ["Si", 0.5, 0.5, 0.3756], ["Si", 0.6667, 0.8333, 0.3756], ["Si", 0.5, 1.0, 0.3756], ["Si", 0.6667, 0.3333, 0.3756], ["Si", 0.8333, 0.6667, 0.3756], ["Si", 0.8333, 0.1667, 0.3756], ["C", 0.1667, 0.6667, 0.3619], ["C", 0.3333, 0.0, 0.3619], ["C", 0.1667, 0.1667, 0.3619], ["C", 0.3333, 0.5, 0.3619], ["C", 0.5, 0.8333, 0.3619], ["C", 0.5, 0.3333, 0.3619], ["C", 0.6667, 0.6667, 0.3619], ["C", 0.8333, 0.0, 0.3619], ["C", 0.6667, 0.1667, 0.3619], ["C", 0.8333, 0.5, 0.3619], ["C", 0.0, 0.8333, 0.3619], ["C", 0.0, 0.3333, 0.3619], ["H", 0.1667, 0.6667, 0.3388], ["H", 0.3333, 0.0, 0.3388], ["H", 0.1667, 0.1667, 0.3388], ["H", 0.3333, 0.5, 0.3388], ["H", 0.5, 0.8333, 0.3388], ["H", 0.5, 0.3333, 0.3388], ["H", 0.6667, 0.6667, 0.3388], ["H", 0.8333, 0.0, 0.3388], ["H", 0.6667, 0.1667, 0.3388], ["H", 0.8333, 0.5, 0.3388], ["H", 0.0, 0.8333, 0.3388], ["H", 0.0, 0.3333, 0.3388], ["Si", 0.9956, 0.5033, 0.0019], ["Si", 0.1662, 0.8356, 0.0019], ["Si", 0.0011, 0.0031, 0.9991], ["Si", 0.1647, 0.3384, 0.999], ["Si", 0.3284, 0.6688, 0.9996], ["Si", 0.3278, 0.1644, 0.0004], ["Si", 0.4953, 0.5046, 0.0008], ["Si", 0.6682, 0.8416, 0.997], ["Si", 0.5, 0.0042, 0.0008], ["Si", 0.6632, 0.3431, 0.9989], ["Si", 0.8374, 0.6768, 0.0023], ["Si", 0.8345, 0.1731, 0.9993], ["C", 0.164, 0.6687, 0.0144], ["C", 0.3332, 0.0023, 0.0145], ["C", 0.1655, 0.1712, 0.0127], ["C", 0.3307, 0.5038, 0.0137], ["C", 0.499, 0.8356, 0.0123], ["C", 0.495, 0.3352, 0.013], ["C", 0.6655, 0.6723, 0.0125], ["C", 0.8343, 0.0046, 0.0124], ["C", 0.6673, 0.1747, 0.0127], ["C", 0.8297, 0.5039, 0.0142], ["C", 0.0028, 0.8407, 0.0151], ["C", 0.9991, 0.3373, 0.0137], ["Si", 0.1664, 0.6669, 0.0549], ["Si", 0.3333, 0.0003, 0.055], ["Si", 0.1663, 0.1675, 0.0541], ["Si", 0.3325, 0.5005, 0.0544], ["Si", 0.5, 0.8332, 0.0539], ["Si", 0.499, 0.3331, 0.0544], ["Si", 0.6662, 0.6683, 0.0541], ["Si", 0.8335, 0.0005, 0.0538], ["Si", 0.6672, 0.1688, 0.0541], ["Si", 0.8321, 0.4997, 0.0549], ["Si", 0.0007, 0.8351, 0.0552], ["Si", 0.9999, 0.3336, 0.0545], ["C", 0.1667, 0.5, 0.0681], ["C", 0.3333, 0.8333, 0.0681], ["C", 0.1667, 1.0, 0.0681], ["C", 0.3333, 0.3333, 0.0681], ["C", 0.5, 0.6667, 0.0681], ["C", 0.5, 0.1667, 0.0681], ["C", 0.6667, 0.5, 0.0681], ["C", 0.8333, 0.8333, 0.0681], ["C", 0.6667, 1.0, 0.0681], ["C", 0.8333, 0.3333, 0.0681], ["C", 0.0, 0.6667, 0.0681], ["C", 0.0, 0.1667, 0.0681], ["Si", 0.1667, 0.5, 0.1091], ["Si", 0.3333, 0.8333, 0.1091], ["Si", 0.1667, 1.0, 0.1091], ["Si", 0.3333, 0.3333, 0.1091], ["Si", 0.5, 0.6667, 0.1091], ["Si", 0.5, 0.1667, 0.1091], ["Si", 0.6667, 0.5, 0.1091], ["Si", 0.8333, 0.8333, 0.1091], ["Si", 0.6667, 1.0, 0.1091], ["Si", 0.8333, 0.3333, 0.1091], ["Si", 0.0, 0.6667, 0.1091], ["Si", 0.0, 0.1667, 0.1091], ["C", 0.1667, 0.6667, 0.1228], ["C", 0.3333, 0.0, 0.1228], ["C", 0.1667, 0.1667, 0.1228], ["C", 0.3333, 0.5, 0.1228], ["C", 0.5, 0.8333, 0.1228], ["C", 0.5, 0.3333, 0.1228], ["C", 0.6667, 0.6667, 0.1228], ["C", 0.8333, 0.0, 0.1228], ["C", 0.6667, 0.1667, 0.1228], ["C", 0.8333, 0.5, 0.1228], ["C", 0.0, 0.8333, 0.1228], ["C", 0.0, 0.3333, 0.1228], ["Si", 0.1667, 0.6667, 0.1637], ["Si", 0.3333, 0.0, 0.1637], ["Si", 0.1667, 0.1667, 0.1637], ["Si", 0.3333, 0.5, 0.1637], ["Si", 0.5, 0.8333, 0.1637], ["Si", 0.5, 0.3333, 0.1637], ["Si", 0.6667, 0.6667, 0.1637], ["Si", 0.8333, 0.0, 0.1637], ["Si", 0.6667, 0.1667, 0.1637], ["Si", 0.8333, 0.5, 0.1637], ["Si", 0.0, 0.8333, 0.1637], ["Si", 0.0, 0.3333, 0.1637], ["C", 1.0, 0.5, 0.1772], ["C", 0.1667, 0.8333, 0.1772], ["C", 0.0, 0.0, 0.1772], ["C", 0.1667, 0.3333, 0.1772], ["C", 0.3333, 0.6667, 0.1772], ["C", 0.3333, 0.1667, 0.1772], ["C", 0.5, 0.5, 0.1772], ["C", 0.6667, 0.8333, 0.1772], ["C", 0.5, 1.0, 0.1772], ["C", 0.6667, 0.3333, 0.1772], ["C", 0.8333, 0.6667, 0.1772], ["C", 0.8333, 0.1667, 0.1772], ["Si", 1.0, 0.5, 0.2183], ["Si", 0.1667, 0.8333, 0.2183], ["Si", 0.0, 0.0, 0.2183], ["Si", 0.1667, 0.3333, 0.2183], ["Si", 0.3333, 0.6667, 0.2183], ["Si", 0.3333, 0.1667, 0.2183], ["Si", 0.5, 0.5, 0.2183], ["Si", 0.6667, 0.8333, 0.2183], ["Si", 0.5, 1.0, 0.2183], ["Si", 0.6667, 0.3333, 0.2183], ["Si", 0.8333, 0.6667, 0.2183], ["Si", 0.8333, 0.1667, 0.2183], ["C", 0.1667, 0.6667, 0.2319], ["C", 0.3333, 0.0, 0.2319], ["C", 0.1667, 0.1667, 0.2319], ["C", 0.3333, 0.5, 0.2319], ["C", 0.5, 0.8333, 0.2319], ["C", 0.5, 0.3333, 0.2319], ["C", 0.6667, 0.6667, 0.2319], ["C", 0.8333, 0.0, 0.2319], ["C", 0.6667, 0.1667, 0.2319], ["C", 0.8333, 0.5, 0.2319], ["C", 0.0, 0.8333, 0.2319], ["C", 0.0, 0.3333, 0.2319], ["H", 0.1667, 0.6667, 0.2551], ["H", 0.3333, 0.0, 0.2551], ["H", 0.1667, 0.1667, 0.2551], ["H", 0.3333, 0.5, 0.2551], ["H", 0.5, 0.8333, 0.2551], ["H", 0.5, 0.3333, 0.2551], ["H", 0.6667, 0.6667, 0.2551], ["H", 0.8333, 0.0, 0.2551], ["H", 0.6667, 0.1667, 0.2551], ["H", 0.8333, 0.5, 0.2551], ["H", 0.0, 0.8333, 0.2551], ["H", 0.0, 0.3333, 0.2551], ["O", 0.3405, 0.2341, 0.7098], ["Hf", 0.3411, 0.0607, 0.7001], ["N", 0.7247, 0.9681, 0.7298], ["Hf", 0.4534, 0.4141, 0.873], ["N", 0.4542, 0.2888, 0.7715], ["O", 0.6165, 0.9871, 0.6764], ["O", 0.6497, 0.33, 0.8054], ["N", 0.4549, 0.0053, 0.7912], ["O", 0.8239, 0.9416, 0.674], ["O", 0.2478, 0.5488, 0.9041], ["N", 0.0286, 0.4974, 0.6306], ["N", 0.8393, 0.6005, 0.8723], ["O", 0.4274, 0.364, 0.8267], ["O", 0.3206, 0.1395, 0.9642], ["Hf", 0.0071, 0.8655, 0.7413], ["O", 0.6249, 0.1206, 0.9137], ["O", 0.8195, 0.2579, 0.8455], ["Si", 0.5023, 0.6613, 0.6456], ["N", 0.641, 0.8225, 0.631], ["Hf", 0.3614, 0.9068, 0.7523], ["O", 0.6988, 0.573, 0.8265], ["O", 0.9843, 0.7979, 0.8337], ["O", 0.6868, 0.5729, 0.9226], ["O", 0.6071, 0.9474, 0.8685], ["O", 0.9817, 0.5216, 0.9111], ["Si", 0.0677, 0.6939, 0.8314], ["Hf", 0.2735, 0.5771, 0.8619], ["O", 0.0735, 0.7016, 0.7338], ["N", 0.236, 0.9992, 0.7452], ["Si", 0.1327, 0.7638, 0.6983], ["O", 0.8069, 0.1194, 0.6309], ["O", 0.0795, 0.2184, 0.7155], ["Hf", 0.9142, 0.1614, 0.7456], ["O", 0.4825, 0.5013, 0.9651], ["O", 0.0231, 0.5231, 0.7779], ["N", 0.8024, 0.2187, 0.773], ["Si", 0.8092, 0.7078, 0.8478], ["O", 0.198, 0.7756, 0.808], ["N", 0.7595, 0.8396, 0.8458], ["Hf", 0.9416, 0.8533, 0.6625], ["O", 0.507, 0.0202, 0.9655], ["O", 0.0145, 0.0465, 0.761], ["O", 0.8032, 0.218, 0.7049], ["O", 0.3737, 0.5005, 0.7901], ["O", 0.3612, 0.1671, 0.6288], ["O", 0.3656, 0.9802, 0.8426], ["Si", 0.5577, 0.4517, 0.9414], ["Hf", 0.9542, 0.3505, 0.8032], ["Hf", 0.4312, 0.1693, 0.8158], ["O", 0.1844, 0.4523, 0.6777], ["N", 0.8676, 0.6672, 0.6335], ["Hf", 0.6584, 0.7648, 0.7152], ["O", 0.3031, 0.6554, 0.9644], ["O", 0.8387, 0.1809, 0.9639], ["O", 0.9389, 0.5298, 0.8242], ["O", 0.8365, 0.7593, 0.7122], ["O", 0.3049, 0.8345, 0.703], ["O", 0.6793, 0.8648, 0.9618], ["Hf", 0.5546, 0.4851, 0.7913], ["O", 0.2535, 0.3514, 0.8651], ["Si", 0.0088, 0.6389, 0.6427], ["N", 0.0506, 0.445, 0.726], ["Si", 0.0073, 0.6539, 0.8882], ["Hf", 0.7475, 0.401, 0.8458], ["N", 0.1399, 0.6899, 0.8642], ["Si", 0.3733, 0.8701, 0.8173], ["O", 0.9852, 0.5054, 0.966], ["N", 0.3046, 0.6829, 0.756], ["N", 0.5371, 0.2526, 0.8621], ["O", 0.5094, 0.5252, 0.6298], ["O", 0.0926, 0.2966, 0.7804], ["N", 0.3355, 0.6371, 0.6329], ["Hf", 0.8393, 0.0752, 0.861], ["Hf", 0.4957, 0.1609, 0.9402], ["N", 0.6503, 0.3683, 0.9596], ["Si", 0.3806, 0.5745, 0.7576], ["Hf", 0.7463, 0.0347, 0.9334], ["Hf", 0.6335, 0.2424, 0.7608], ["O", 0.0082, 0.9862, 0.6295], ["N", 0.5272, 0.0723, 0.7283], ["Hf", 0.8763, 0.43, 0.7057], ["O", 0.7447, 0.4173, 0.7355], ["N", 0.0069, 0.6216, 0.6793], ["Hf", 0.1518, 0.503, 0.9407], ["O", 0.8634, 0.6935, 0.9678], ["O", 0.0234, 0.7739, 0.9137], ["Si", 0.1684, 0.395, 0.711], ["N", 0.4275, 0.76, 0.8321], ["O", 0.1637, 0.3397, 0.628], ["N", 0.3088, 0.4427, 0.7331], ["N", 0.9912, 0.1317, 0.8277], ["Si", 0.5085, 0.1703, 0.6407], ["O", 0.2144, 0.1056, 0.8085], ["O", 0.1496, 0.7952, 0.6298], ["Si", 0.575, 0.7861, 0.8525], ["Hf", 0.2031, 0.3048, 0.8195], ["Si", 0.177, 0.4829, 0.6438], ["Hf", 0.1416, 0.9548, 0.9386], ["Si", 0.7235, 0.9761, 0.6521], ["O", 0.5629, 0.6494, 0.7539], ["Hf", 0.2593, 0.2214, 0.7472], ["O", 0.653, 0.3123, 0.6282], ["O", 0.9167, 0.7903, 0.7783], ["O", 0.1433, 0.4517, 0.8298], ["Si", 0.1211, 0.5849, 0.7504], ["O", 0.4522, 0.3335, 0.9174], ["O", 0.0185, 0.9981, 0.9636], ["Hf", 0.4852, 0.057, 0.8786], ["O", 0.1707, 0.8393, 0.9661], ["O", 0.5326, 0.6715, 0.6802], ["N", 0.8852, 0.077, 0.9021], ["O", 0.5129, 0.174, 0.6747], ["Hf", 0.8523, 0.5587, 0.9393], ["N", 0.1141, 0.9113, 0.6906], ["O", 0.5003, 0.0227, 0.6277], ["N", 0.4967, 0.6201, 0.8692], ["Hf", 0.9999, 0.9697, 0.8059], ["O", 0.1589, 0.3498, 0.9637], ["O", 0.3361, 0.0301, 0.9106], ["Si", 0.657, 0.0549, 0.7091]]}, "definitions": "The barrier for holes is the channel's valence edge less the insulator's, and that for electrons is the insulator's conduction edge less the channel's. By our own rule, the glass's valence edge passes over one filled level for every 20 anions, which in oxides usually puts it 0.2 to 0.7 eV under the highest, and with nitrogen can put it further. Its conduction edge passes over up to as many empty levels that are spread over fewer than ten atoms.", "run_times": ["r²SCAN and HSE06 on the channel's crystal (8 atoms): 8 s on 16 vCPUs (Intel Xeon).", "melt, quench and vibrations of the glass with PET-MAD, 6 runs (110 atoms): 1,594 to 2,235 s each on 4 vCPUs (AMD EPYC).", "r²SCAN relaxation of the glass in the DFT code, 6 runs (110 atoms): 132 to 493 s each on 16 vCPUs (AMD EPYC, Intel Xeon).", "levels of the glass in the DFT code, once with HSE06 and twice with dielectric-dependent PBE0, 6 runs (110 atoms): 408 to 631 s each on 16 vCPUs (AMD EPYC, Intel Xeon).", "melt and quench of the insulator on the channel with PET-MAD, 10 runs (288 atoms): 636 to 1,786 s each on 16 vCPUs (AMD EPYC, Intel Xeon).", "r²SCAN relaxation of the stack in the DFT code, 10 runs (384 atoms): 231 to 625 s each on 16 vCPUs (AMD EPYC, Intel Xeon)."]}